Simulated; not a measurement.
{"formula": "Cs3(HSeO4)(SeO4)", "space_group": "P2_1/m", "property": "effective masses", "method": {"name": "r²SCAN without spin–orbit coupling or phonons, as the bare bands' conductivity masses, averaged over each edge's carriers at 300 K", "program": "The DFT code and BoltzTraP2 26.3.1", "known_error": "We have no test on bands as narrow as its holes', whose masses depend strongly on the functional, and whose real carriers often hop as small polarons, while in our tests the electrons' masses of 12 semiconductors were 8% off HSE06's."}, "notes": ["A carrier's mass is the harmonic mean over directions.", "The distance to the next band is the least at one k-point, among the states within 0.1 eV of the edge.", "A density-of-states mass gives the effective density of states at 300 K, and can lie under the conductivity mass where a band isn't parabolic.", "Values are capped at 50 mₑ. A heavier mass is only rough, and the interpolation's noise can make it far too light.", "Coordinates of k are in the reciprocal axes of the conventional cell.", "The remaining notes are on the crystal's structure and ground state.", "The gap in r²SCAN is typically 20 to 30% too narrow, by our tests."], "structure": {"cell": {"a": 8.466, "b": 6.386, "c": 10.908, "beta": 112.08}, "sites": [["Cs", "2e", 0.0025, 0.25, 0.236], ["Cs", "2e", 0.3883, 0.25, 0.0514], ["Cs", "2e", 0.6036, 0.25, 0.4471], ["H", "2e", 0.998, 0.25, 0.7259], ["Se", "2e", 0.2356, 0.25, 0.6767], ["Se", "2e", 0.7621, 0.25, 0.8209], ["O", "2e", 0.0154, 0.25, 0.6365], ["O", "2e", 0.2568, 0.25, 0.5348], ["O", "2e", 0.725, 0.25, 0.958], ["O", "2e", 0.973, 0.25, 0.857], ["O", "4f", 0.3041, 0.037, 0.7629], ["O", "4f", 0.3158, 0.5382, 0.2672]], "relaxed_in": "r²SCAN", "starting_structure": "a measured one, of the deuterated compound, from the Crystallography Open Database"}, "values": {"electron_mass_mₑ": 0.63, "electron_masses_by_direction_mₑ": {"at 22° from [101]": 0.59, "at 7° from [10−1]": 0.63, "along b": 0.67}, "electron_density_of_states_mass_mₑ": 0.61, "effective_density_of_conduction_states_at_300_K_per_cm3": 1.2e+19, "conduction_bottom_at": "Γ", "distance_to_the_next_conduction_band_eV": 0.61, "hole_mass_mₑ": "over 50", "hole_masses_by_direction_mₑ": {"at 3° from [101]": "over 50", "along b": "over 50", "at 12° from [10−1]": "over 50"}, "hole_density_of_states_mass_mₑ": 32, "effective_density_of_valence_states_at_300_K_per_cm3": 4.6e+21, "valence_top_at": "zone-boundary point k = (0, 0.5, 0)", "distance_to_the_next_valence_band_eV": 0.0}, "ground_state": {"method": "r²SCAN", "program": "dft", "energy_above_hull_meV_per_atom": 0, "magnetic_order": "none"}, "notes_on_the_results": {"notes": ["Holes, whose edge lies at the zone-boundary point k = (0, 0.5, 0): 77 mₑ at 3° from [101], 80 along b and 190 at 12° from [10−1], with a harmonic mean of 98. Their density-of-states mass, with all bands and valleys, is 32.1 mₑ. Two bands meet at the edge, to within 5 meV."]}, "run_times": {"this_property": ["r²SCAN single point with band energies, 5 runs (28 atoms, 18 k-points): from 11 s (bands at 33 k-points) to 63 s (bands at 320 k-points) on 16 vCPUs (AMD EPYC), summing to 3.1 min.", "r²SCAN single point with band energies (28 atoms, 18 k-points, bands at 1 k-point): 18 s on 4 vCPUs (AMD EPYC).", "BoltzTraP2, band interpolation and Boltzmann transport (28 atoms, 7 bands, 245 irreducible k-points): 4 s on 4 vCPUs (AMD EPYC).", "Together these used 51 vCPU-minutes."]}}